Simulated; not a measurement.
{"material": "Au(111) on TiSi₂(010) (C54 structure)", "family": "metal films on silicides and a germanide", "design": {"metal": "Au(111)", "substrate": "TiSi2(010)"}, "interface": "Au(111) on TiSi₂(010) (C54 structure)", "metal_structure": "fcc", "model": "A clean film on a clean face, at 0 K. It is strained to a common cell with at least six of its atoms to a layer, and never to a smaller one or a multiple of that, even where the two lattices match, so it usually meets the face at many different sites. The work of adhesion is the work to part them, or twice the metal's surface energy if that is less. The contact angle follows from it by the Young–Dupré equation.", "method": "r²SCAN+rVV10 with PAW at 450 eV, in the DFT code. The learned potential PET-MAD searched for the face's reconstruction and the film's placing, and DFT relaxed the lowest that it found, with the ceramic's lower half held and the film's outer layers rigid. There is no dipole correction. Each material's crystal and surface energy, and an insulator's band edges, were calculated once beforehand, and aren't among this design's timed runs.", "check_against_measurements": {"summary": "No measurement of wetting was found for these crystals, so the values are unchecked. On insulating oxides and halides, the same method's changes were 0.73 J/m² off, against 0.84 for predicting none.", "properties": {}}, "caution": "Some of these results are doubtful; see the notes after them.", "work_of_adhesion_J_per_m2": 2.45, "work_to_part_J_per_m2": 2.64, "work_to_part_before_sides_relax_J_per_m2": 3.26, "work_to_part_by_PET_MAD_J_per_m2": 2.19, "given_back_as_sides_relax_J_per_m2": {"film": 0.47, "ceramic": 0.16}, "contact_angle_degrees": 0, "metal_surface_energy_J_per_m2": 1.22, "ceramic_surface_energy_mean_of_both_faces_J_per_m2": 2.17, "first_layer_above_highest_ceramic_atom_angstrom": 1.62, "first_layer_to_nearest_ceramic_atom": {"Au–Si": {"least_angstrom": 2.45, "mean_angstrom": 2.49, "film_atoms": 17, "film_atoms_near_the_least": 17, "near_means_within_angstrom": 0.35}, "Au–Ti": {"least_angstrom": 2.82, "mean_angstrom": 2.95, "film_atoms": 17, "film_atoms_near_the_least": 17, "near_means_within_angstrom": 0.35}}, "in_the_top_angstrom_of_a_cell_of_the_bare_face": "1 Si and 1 Ti", "area_angstrom2": 121.9, "film_principal_strains": [0.035, -0.0487], "angle_as_laid_between_film_shortest_in_plane_bond_and_face_shortest_repeat_degrees": 25.2, "k_mesh": [5, 1, 1], "crystals": ["TiSi₂ is indexed in Fddd, with a = 4.771 Å, b = 8.210 Å, c = 8.514 Å, as DFT relaxed it. It started from the Crystallography Open Database's entry 1532210, which PET-MAD relaxed first."], "structure_relaxed_by_PET_MAD": {"cell_angstrom": [[2.385, 4.257, 0.0], [-21.468, 12.771, 0.0], [0.0, 0.0, 27.447]], "elements": ["Si", "Si", "Si", "Si", "Si", "Si", "Ti", "Ti", "Ti", "Ti", "Ti", "Ti", "Si", "Si", "Si", "Si", "Si", "Si", "Si", "Si", "Si", "Si", "Si", "Si", "Ti", "Ti", "Ti", "Ti", "Ti", "Ti", "Si", "Si", "Si", "Si", "Si", "Si", "Si", "Si", "Si", "Si", "Si", "Si", "Ti", "Ti", "Ti", "Ti", "Ti", "Ti", "Si", "Si", "Si", "Si", "Si", "Si", "Si", "Si", "Si", "Si", "Si", "Si", "Ti", "Ti", "Ti", "Ti", "Ti", "Ti", "Si", "Si", "Si", "Si", "Si", "Si", "Au", "Au", "Au", "Au", "Au", "Au", "Au", "Au", "Au", "Au", "Au", "Au", "Au", "Au", "Au", "Au", "Au", "Au", "Au", "Au", "Au", "Au", "Au", "Au", "Au", "Au", "Au", "Au", "Au", "Au", "Au", "Au", "Au", "Au", "Au", "Au", "Au", "Au", "Au", "Au", "Au", "Au", "Au", "Au", "Au", "Au", "Au", "Au", "Au", "Au", "Au", "Au", "Au", "Au", "Au", "Au", "Au", "Au", "Au", "Au", "Au", "Au", "Au", "Au", "Au", "Au", "Au", "Au"], "positions_angstrom": [[-11.724, 8.292, 5.5], [-14.11, 12.55, 5.5], [-4.568, 4.036, 5.5], [-6.954, 8.292, 5.5], [-18.88, 12.55, 5.5], [0.202, 4.036, 5.5], [-15.542, 10.589, 6.058], [-17.927, 14.846, 6.058], [-8.386, 6.332, 6.058], [-10.771, 10.589, 6.058], [-1.23, 2.076, 6.058], [-3.615, 6.332, 6.058], [-14.252, 8.518, 6.697], [-16.638, 12.775, 6.697], [-7.096, 4.261, 6.697], [-9.482, 8.518, 6.697], [-21.408, 12.775, 6.697], [-2.326, 4.261, 6.697], [-13.16, 10.682, 7.199], [-17.93, 10.682, 7.199], [-6.004, 6.425, 7.199], [-10.774, 6.425, 7.199], [1.152, 2.168, 7.199], [-3.618, 2.168, 7.199], [-11.954, 8.536, 8.166], [-14.34, 12.792, 8.166], [-4.798, 4.279, 8.166], [-7.184, 8.536, 8.166], [-19.11, 12.792, 8.166], [-0.028, 4.279, 8.166], [-15.505, 10.642, 8.786], [-17.89, 14.899, 8.786], [-8.349, 6.386, 8.786], [-10.734, 10.642, 8.786], [-1.193, 2.128, 8.786], [-3.578, 6.386, 8.786], [-11.947, 12.772, 9.341], [-16.715, 12.776, 9.347], [-4.794, 8.513, 9.343], [-9.568, 8.508, 9.341], [2.368, 4.265, 9.348], [-2.406, 4.263, 9.349], [-13.132, 10.644, 10.1], [-17.898, 10.648, 10.12], [-5.991, 6.391, 10.1], [-10.76, 6.38, 10.099], [1.178, 2.143, 10.124], [-3.604, 2.144, 10.123], [-11.944, 8.505, 10.979], [-14.315, 12.769, 10.974], [-4.813, 4.269, 10.984], [-7.198, 8.51, 10.957], [-19.086, 12.784, 10.97], [-0.016, 4.277, 10.978], [-15.502, 10.633, 11.345], [-17.897, 14.914, 11.354], [-8.39, 6.374, 11.321], [-10.761, 10.628, 11.286], [-1.219, 2.153, 11.35], [-3.629, 6.4, 11.343], [-11.916, 12.75, 12.139], [-16.695, 12.772, 12.138], [-4.842, 8.512, 12.141], [-9.571, 8.502, 12.122], [-19.082, 17.06, 12.143], [-2.415, 4.287, 12.143], [-13.124, 10.61, 12.712], [-15.5, 14.895, 12.727], [-6.024, 6.379, 12.704], [-8.427, 10.691, 12.768], [-20.291, 14.95, 12.731], [-1.236, 6.432, 12.726], [-20.295, 19.221, 13.9], [-17.898, 20.702, 14.73], [-17.831, 17.752, 14.729], [-22.773, 20.696, 14.726], [-20.325, 22.021, 14.74], [-25.227, 21.99, 14.727], [-22.752, 23.459, 13.9], [-27.666, 23.447, 13.907], [-25.276, 24.907, 14.686], [-32.146, 23.435, 13.851], [-27.734, 26.147, 14.746], [-32.063, 29.074, 14.744], [-31.897, 26.077, 14.665], [-34.46, 30.423, 14.715], [-34.515, 27.639, 13.898], [-36.936, 31.953, 13.904], [-36.92, 29.132, 14.723], [-19.467, 20.821, 17.137], [-19.376, 18.077, 17.095], [-16.797, 19.562, 17.09], [-22.101, 22.156, 17.094], [-21.951, 19.351, 17.126], [-24.698, 23.451, 17.142], [-24.586, 20.65, 17.101], [-27.361, 24.72, 17.081], [-24.857, 26.246, 17.096], [-29.988, 26.008, 16.82], [-27.49, 27.541, 17.143], [-32.694, 27.227, 17.135], [-30.118, 28.736, 17.014], [-35.388, 28.405, 17.032], [-32.921, 29.963, 17.184], [-38.164, 29.601, 17.168], [-35.656, 31.142, 17.141], [-18.604, 22.36, 19.58], [-18.464, 19.605, 19.58], [-18.324, 16.85, 19.58], [-21.27, 23.612, 19.58], [-21.13, 20.857, 19.58], [-23.936, 24.864, 19.58], [-23.796, 22.109, 19.58], [-26.602, 26.116, 19.58], [-26.462, 23.361, 19.58], [-29.268, 27.368, 19.58], [-29.128, 24.613, 19.58], [-31.934, 28.62, 19.58], [-31.794, 25.865, 19.58], [-34.6, 29.872, 19.58], [-34.46, 27.117, 19.58], [-37.266, 31.124, 19.58], [-37.126, 28.369, 19.58], [-20.194, 19.522, 21.947], [-17.669, 21.024, 21.947], [-17.528, 18.27, 21.947], [-22.86, 20.774, 21.947], [-20.335, 22.276, 21.947], [-25.526, 22.026, 21.947], [-23.001, 23.528, 21.947], [-28.192, 23.278, 21.947], [-25.667, 24.78, 21.947], [-30.858, 24.53, 21.947], [-28.333, 26.032, 21.947], [-31.139, 30.039, 21.947], [-30.999, 27.284, 21.947], [-33.805, 31.291, 21.947], [-33.665, 28.536, 21.947], [-36.471, 32.543, 21.947], [-36.331, 29.788, 21.947]]}, "structure_relaxed_by_DFT": {"cell_angstrom": [[2.385, 4.257, 0.0], [-21.468, 12.771, 0.0], [0.0, 0.0, 27.447]], "elements": ["Si", "Si", "Si", "Si", "Si", "Si", "Ti", "Ti", "Ti", "Ti", "Ti", "Ti", "Si", "Si", "Si", "Si", "Si", "Si", "Si", "Si", "Si", "Si", "Si", "Si", "Ti", "Ti", "Ti", "Ti", "Ti", "Ti", "Si", "Si", "Si", "Si", "Si", "Si", "Si", "Si", "Si", "Si", "Si", "Si", "Ti", "Ti", "Ti", "Ti", "Ti", "Ti", "Si", "Si", "Si", "Si", "Si", "Si", "Si", "Si", "Si", "Si", "Si", "Si", "Ti", "Ti", "Ti", "Ti", "Ti", "Ti", "Si", "Si", "Si", "Si", "Si", "Si", "Au", "Au", "Au", "Au", "Au", "Au", "Au", "Au", "Au", "Au", "Au", "Au", "Au", "Au", "Au", "Au", "Au", "Au", "Au", "Au", "Au", "Au", "Au", "Au", "Au", "Au", "Au", "Au", "Au", "Au", "Au", "Au", "Au", "Au", "Au", "Au", "Au", "Au", "Au", "Au", "Au", "Au", "Au", "Au", "Au", "Au", "Au", "Au", "Au", "Au", "Au", "Au", "Au", "Au", "Au", "Au", "Au", "Au", "Au", "Au", "Au", "Au", "Au", "Au", "Au", "Au", "Au", "Au"], "positions_angstrom": [[-11.724, 8.292, 5.5], [-14.11, 12.55, 5.5], [-4.568, 4.036, 5.5], [-6.954, 8.292, 5.5], [-18.88, 12.55, 5.5], [0.202, 4.036, 5.5], [-15.542, 10.589, 6.058], [-17.927, 14.846, 6.058], [-8.386, 6.332, 6.058], [-10.771, 10.589, 6.058], [-1.23, 2.076, 6.058], [-3.615, 6.332, 6.058], [-14.252, 8.518, 6.697], [-16.638, 12.775, 6.697], [-7.096, 4.261, 6.697], [-9.482, 8.518, 6.697], [-21.408, 12.775, 6.697], [-2.326, 4.261, 6.697], [-13.16, 10.682, 7.199], [-17.93, 10.682, 7.199], [-6.004, 6.425, 7.199], [-10.774, 6.425, 7.199], [1.152, 2.168, 7.199], [-3.618, 2.168, 7.199], [-11.954, 8.536, 8.166], [-14.34, 12.792, 8.166], [-4.798, 4.279, 8.166], [-7.184, 8.536, 8.166], [-19.11, 12.792, 8.166], [-0.028, 4.279, 8.166], [-15.505, 10.642, 8.786], [-17.89, 14.899, 8.786], [-8.349, 6.386, 8.786], [-10.734, 10.642, 8.786], [-1.193, 2.128, 8.786], [-3.578, 6.386, 8.786], [-11.942, 12.77, 9.365], [-16.712, 12.774, 9.366], [-4.789, 8.512, 9.359], [-9.566, 8.505, 9.355], [2.373, 4.263, 9.37], [-2.401, 4.26, 9.367], [-13.13, 10.638, 10.119], [-17.9, 10.645, 10.128], [-5.989, 6.388, 10.106], [-10.758, 6.372, 10.109], [1.178, 2.139, 10.135], [-3.601, 2.139, 10.132], [-11.93, 8.511, 10.946], [-14.313, 12.773, 10.902], [-4.804, 4.268, 10.915], [-7.183, 8.51, 10.89], [-19.083, 12.784, 10.9], [-0.011, 4.276, 10.911], [-15.501, 10.642, 11.372], [-17.901, 14.917, 11.379], [-8.405, 6.382, 11.355], [-10.757, 10.642, 11.307], [-1.222, 2.154, 11.372], [-3.625, 6.399, 11.359], [-11.931, 12.757, 12.134], [-16.698, 12.783, 12.132], [-4.826, 8.522, 12.118], [-9.539, 8.549, 12.119], [-19.08, 17.069, 12.14], [-2.412, 4.294, 12.138], [-13.117, 10.6, 12.769], [-15.513, 14.908, 12.761], [-6.034, 6.401, 12.728], [-8.481, 10.824, 12.811], [-20.312, 14.972, 12.77], [-1.251, 6.448, 12.764], [-20.315, 19.235, 13.923], [-17.926, 20.73, 14.726], [-17.84, 17.754, 14.729], [-22.812, 20.723, 14.722], [-20.352, 22.028, 14.748], [-25.259, 22.007, 14.727], [-22.777, 23.469, 13.914], [-27.679, 23.466, 13.921], [-25.304, 24.942, 14.656], [-32.177, 23.434, 13.882], [-27.741, 26.187, 14.726], [-32.061, 29.096, 14.751], [-31.878, 26.061, 14.671], [-34.451, 30.423, 14.704], [-34.515, 27.657, 13.925], [-36.948, 31.965, 13.933], [-36.931, 29.152, 14.716], [-19.464, 20.844, 17.11], [-19.382, 18.107, 17.034], [-16.768, 19.592, 17.011], [-22.114, 22.183, 17.037], [-21.942, 19.378, 17.065], [-24.707, 23.476, 17.086], [-24.592, 20.667, 17.06], [-27.368, 24.732, 17.018], [-24.867, 26.265, 17.038], [-29.983, 26.023, 16.769], [-27.493, 27.554, 17.11], [-32.696, 27.237, 17.086], [-30.115, 28.744, 16.964], [-35.349, 28.428, 16.932], [-32.928, 29.986, 17.155], [-38.151, 29.632, 17.142], [-35.648, 31.172, 17.079], [-18.593, 22.354, 19.44], [-18.453, 19.599, 19.44], [-18.312, 16.845, 19.44], [-21.259, 23.606, 19.44], [-21.119, 20.851, 19.44], [-23.925, 24.858, 19.44], [-23.785, 22.103, 19.44], [-26.591, 26.11, 19.44], [-26.451, 23.355, 19.44], [-29.257, 27.362, 19.44], [-29.117, 24.608, 19.44], [-31.923, 28.614, 19.44], [-31.783, 25.86, 19.44], [-34.589, 29.866, 19.44], [-34.449, 27.112, 19.44], [-37.255, 31.118, 19.44], [-37.115, 28.364, 19.44], [-20.183, 19.516, 21.807], [-17.658, 21.018, 21.807], [-17.517, 18.264, 21.807], [-22.849, 20.768, 21.807], [-20.324, 22.27, 21.807], [-25.515, 22.02, 21.807], [-22.99, 23.522, 21.807], [-28.181, 23.272, 21.807], [-25.656, 24.774, 21.807], [-30.847, 24.524, 21.807], [-28.322, 26.026, 21.807], [-31.128, 30.033, 21.807], [-30.988, 27.278, 21.807], [-33.794, 31.285, 21.807], [-33.654, 28.531, 21.807], [-36.46, 32.537, 21.807], [-36.32, 29.783, 21.807]]}, "work_of_adhesion_is_capped": "The calculated work to part is larger than the metal's own work of cohesion, so the work of adhesion is the latter. The work to part is the interface's, and a margin of under about 0.1 J/m² doesn't settle which would break first.", "notes_on_the_results": {"warnings": ["The first layer's atoms have moved sideways against one another by 0.7 Å in rms, so that layer has turned or rearranged under the rest of the film, and the results are for that structure. In PET-MAD this placing takes 2.19 J/m² to part, against a median of 2.03 for all 16.", "Relaxed from where they part, the two sides would give 2.70 J/m². The work to part is less, since a side lies lower when it's relaxed as it was first made."]}, "run_times": ["search of a film's placings with PET-MAD (140 atoms): 175 s on 16 vCPUs (AMD EPYC).", "r²SCAN+rVV10 relaxation of a slab, 5 runs (68 to 140 atoms): 65 to 1,131 s each on 16 vCPUs (AMD EPYC, Intel Xeon)."]}